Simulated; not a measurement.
{"material": "amorphous SiO₂/largely crystalline HfO₂ with an oxide layer of 75% Al and 25% Ti", "family": "dipole layers between amorphous silica and largely crystalline hafnia", "design": {"dopant": "Al", "codopant": "Ti", "share": 25}, "added_cations_1e14_per_cm2": {"Al": 5.44, "Ti": 1.81}, "method": "Learned potentials made this structure. NEP89 quenched the two films, and PET-MAD relaxed them, and then, with every mass set to 25 u, melted the middle of the stack at 5000 K, held it at 3200 K for 4.5 ps, cooled it to 1400 K in 9 ps and then to 100 K, and relaxed it. r²SCAN in our DFT code at 500 eV (PAW, Γ point, dipole correction) then relaxed it for up to 12 steps, towards 0.12 eV/Å. Atoms tagged 0 stayed where the potentials put them, and those tagged 2 moved as one body. The undoped stacks' and crystalline oxides' values were calculated beforehand in our DFT code, with the same PAW files. A threshold shift is the vacuum step of a blank, which is the same stack with a layer of HfO₂, less this stack's.", "check_against_measurements": {"summary": "This method missed its check against measured shifts twice. At first, against the stack with no layer, only three of La, Al, Y, Mg and Sc had the right sign, where four were asked. The blank was brought in after that, and Ti, Ta, Sr and three lanthanides were tried, the last with Y standing in for them in the melt. Differences between layers were then 0.32 V off (root mean square), where 0.25 was allowed and predicting no change gives 0.44. Against the blank, ten of the 11 shifts were too negative, and two of the three measured as positive weren't reproduced. The most negative shift was about twice the largest reported for it, and for the four new elements with negative measured shifts, differences were no better than predicting none. So the check supports a large change's direction, and not its size. Most measured doses are unknown, and two values are inferred from abstracts. The other elements, and the gap, thickness and energy, are unchecked.", "properties": {"threshold shift": {"bar": "missed, with differences between layers 0.32 V off, where 0.25 was allowed and predicting no change gives 0.44, and two of three measured positive shifts not reproduced", "least_change_taken_as_resolved": "0.75 V"}}}, "limits": "There is no silicon channel, gate metal or fixed charge, and the layer was put at the interface by hand. The potentials have no explicit long-range electrostatics. PET-MAD's energies favour large dipoles more than r²SCAN's do, so it probably exaggerates differences between layers. The slab's free faces can set its gap. The melt's height is fixed by an assumed volume for each oxide, which the added thickness mostly repeats.", "zero_of_the_shifts": "The blank only adds HfO₂ to HfO₂, which should shift nothing, yet its vacuum step lies 0.26 ± 0.05 V from that of the stack with no layer, for an unknown cause. So the zero of these shifts is unsure by about that much, and those from the blank were mostly more negative than the measured ones.", "cells": 128, "threshold_shift_V": {"mean": 0.167, "standard_error": 0.069}, "added_thickness_angstrom": {"mean": 2.098, "standard_error": 0.02}, "slab_gap_r2SCAN_plus_HSE06_opening_eV": {"mean": 4.526, "standard_error": 0.04}, "energy_per_cation_from_crystalline_oxide_eV": {"mean": 0.366, "standard_error": 0.026}, "single_cells_shifts_V": [0.82, 0.6, -0.53, -0.09, -0.02, 0.54, 1.17, -1.05, -0.8, -0.42, -0.82, 1.04, 0.13, -1.7, 0.59, 1.12, -0.7, 0.75, 0.86, 0.83, -0.13, 0.49, 0.38, -0.7, 0.86, 1.11, -0.8, 0.25, -0.3, -0.01, 0.02, -0.82, 0.8, 1.16, 2.01, 0.0, -0.32, 0.27, 0.49, -0.35, 0.53, 1.17, -0.13, -1.59, -0.26, 1.17, 0.67, 1.26, -0.21, -0.37, -1.18, -0.17, -0.61, 0.99, 0.14, -0.39, 0.18, 0.72, -0.99, 0.96, -0.8, 0.02, 0.55, 0.39, 0.24, 1.63, -0.19, -0.6, 0.66, 1.02, 0.58, 1.44, 1.6, -0.14, -0.2, -0.19, -1.02, -0.15, -0.94, -0.04, -0.39, 0.97, 0.04, 0.24, 1.5, 0.13, -0.21, 0.59, -1.4, 0.3, 0.1, -2.61, 2.15, 0.52, 0.39, 0.25, -0.72, 0.23, 0.9, 0.13, 0.0, -0.08, 0.6, 0.07, 0.21, -0.34, 0.51, 0.82, 0.57, -1.28, 0.98, 0.76, -0.59, 0.41, 0.18, 0.13, -0.14, -0.3, 0.2, -0.5, 0.34, 0.29, 1.51, -0.64, -0.48, 1.43, 0.88, 0.17], "report": "Means over 128 cells, each ± its standard error. Learned potentials melted, quenched and relaxed them, and r²SCAN relaxed their middles further.\nThreshold shift from the blank: +0.17 ± 0.07 V. Single cells scatter by 0.78 V, with quartiles of −0.30, +0.17 and +0.68 V.\nThat is a dipole of +0.06 ± 0.03 D for each added cation, counted positive where the hafnia's side is positive.\nFrom the stack with no layer, the shift would be +0.43 ± 0.07 V. The check against measurements didn't settle which zero is better.\nFormal ionic charges on the same atoms, with no electronic screening, would give +0.01 ± 0.27 V from the blank.\nIn 4 of the cells, HSE06 at fixed atoms moves the shift by −0.01 ± 0.02 V. That isn't included.\nMeasured with Al alone, in other stacks: +40 mV for each 10¹⁴/cm² (Suarez-Segovia et al., IEEE Electron Device Letters), and +0.12 V for 0.56 nm of its oxide (Zheng et al., IEEE Transactions on Electron Devices, 2022).\nMeasured with Ti alone, in other stacks: about +0.25 V for 1 nm of its oxide (Maeng et al., Applied Physics Letters 96, 082905, 2010).\nAl: effective coordination number 4.1, with Al–O bonds of 1.79 Å. Of its oxygens, 36% also bind Si and 58% Hf. Its depths have a standard deviation of 1.8 Å.\nTi: effective coordination number 4.1, with Ti–O bonds of 1.86 Å. Of its oxygens, 30% also bind Si and 54% Hf. Its depths have a standard deviation of 1.6 Å.\nAgainst the stack with no layer, Si–O–Si bridges change by −2.1 ± 0.2 a cell, and oxygens on just one Si by +4.4 ± 0.4. Against the blank, whose HfO₂ itself opens about two bridges, they change by −0.1 ± 0.2 and +0.3 ± 0.3.\nThickness added to the stack with no layer: +2.10 ± 0.02 Å. The melt was held 2.03 Å taller, by an assumed 28.0 Å³ for each added cation with its oxygen, so this thickness mostly repeats an input.\nGap of the whole slab: 4.53 ± 0.04 eV, against 5.09 in the blank. It is r²SCAN's mean of 3.25 eV, plus the 1.27 eV that HSE06 adds in 4 of the cells.\nIn r²SCAN the highest filled state lies 95% on O, with 29% in the two unmelted outer layers. In r²SCAN the lowest empty state lies 70% on Ti, 22% on O, 6% on Hf, with 5% in the two unmelted outer layers. A state's shares are as our DFT code divides it among the atoms, and another division would give other shares.\nEnergy to take in a cation from Al₂O₃ (space group 167, relaxed in r²SCAN in VASP) and TiO₂ (space group 136, relaxed in r²SCAN in VASP): +0.37 ± 0.03 eV. It includes what the fast quench leaves in the glass.\nr²SCAN's root mean square force on the melted atoms was 0.17 eV/Å before it relaxed them. The largest force left in a cell has a median of 0.10 eV/Å, and is at most 0.99.", "run_times": ["melt and quench of 2 cells with the learned potential PET-MAD, 64 runs (165 atoms): 2,324 to 6,083 s each on 4 vCPUs (AMD EPYC, Intel Xeon).", "r²SCAN relaxation in our DFT code, 128 runs (165 atoms): 109 to 715 s each on 16 vCPUs (AMD EPYC, Intel Xeon).", "HSE06 single point in our DFT code, 4 runs (165 atoms): 461 to 932 s each on 16 vCPUs (AMD EPYC, Intel Xeon)."]}